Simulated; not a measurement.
{"material": "amorphous SiO₂/largely crystalline HfO₂ with an oxide layer of 75% Pb and 25% V", "family": "dipole layers between amorphous silica and largely crystalline hafnia", "design": {"dopant": "Pb", "codopant": "V", "share": 25}, "added_cations_1e14_per_cm2": {"Pb": 5.44, "V": 1.81}, "method": "Learned potentials made this structure. NEP89 quenched the two films, and PET-MAD relaxed them, and then, with every mass set to 25 u, melted the middle of the stack at 5000 K, held it at 3200 K for 4.5 ps, cooled it to 1400 K in 9 ps and then to 100 K, and relaxed it. r²SCAN at 500 eV (PAW, Γ point, dipole correction) then relaxed it for up to 12 steps, towards 0.12 eV/Å. Atoms tagged 0 stayed where the potentials put them, and those tagged 2 moved as one body. The undoped stacks' and crystalline oxides' values were calculated beforehand in the DFT code, with the same PAW files. A threshold shift is the vacuum step of a blank, which is the same stack with a layer of HfO₂, less this stack's.", "check_against_measurements": "This method missed its check: for six elements, differences between mean shifts were 0.32 V off, where 0.25 was allowed and predicting no change gives 0.44. That supports a large change's direction, and not its size. The other quantities are unchecked. No measured shift was compared for Pb. No measured shift was compared for V.", "limits": "There is no silicon channel, gate metal or fixed charge, and the layer was put at the interface by hand. The potentials have no explicit long-range electrostatics. PET-MAD's energies favour large dipoles more than r²SCAN's do, so it probably exaggerates differences between layers. The slab's free faces can set its gap. The melt's height is fixed by an assumed volume for each oxide, which the added thickness mostly repeats.", "note": "This is one small glass. Its step scatters from glass to glass by 0.6 to 1.2 V, depending on the layer, so only the mean of many is a prediction. A state's shares are as the DFT code divides it among the atoms, and another division would give other shares.", "zero_of_the_shifts": "The blank only adds HfO₂ to HfO₂, which should shift nothing, yet its vacuum step lies 0.26 ± 0.05 V from that of the stack with no layer, for an unknown cause. So the zero of these shifts is unsure by about that much, and those from the blank were mostly more negative than the measured ones.", "threshold_shift_of_all_cells_V": {"mean": -0.784, "standard_error": 0.07, "cells": 127, "mean_from_the_stack_with_no_layer": -0.523}, "r2SCAN": {"vacuum_step_hafnia_less_silica_eV": -1.169, "slab_gap_eV": 2.057, "highest_filled_state_shares": {"O": 0.76, "Si": 0.0, "Hf": 0.02, "Pb": 0.2, "V": 0.02}, "lowest_empty_state_shares": {"O": 0.25, "Si": 0.0, "Hf": 0.03, "Pb": 0.01, "V": 0.71}, "threshold_shift_V": -0.622, "largest_force_left_eV_per_angstrom": 0.077, "dopants": {"Pb": {"effective_coordination_number": 3.8, "oxygen_bond_angstrom": 2.386, "share_of_its_oxygens_on_Si": 0.22, "share_of_its_oxygens_on_Hf": 0.67}, "V": {"effective_coordination_number": 3.85, "oxygen_bond_angstrom": 1.74, "share_of_its_oxygens_on_Si": 0.0, "share_of_its_oxygens_on_Hf": 0.5}}, "Si_O_Si_bridges": 48, "oxygens_on_one_Si": 1, "O_O_bonds": 0}, "structure_from_the_learned_potentials": {"cell_angstrom": [10.5, 10.5, 30.0], "elements": "O O Si O Si O Si O O O O Si O Si O O Si O O O O O O Si O O O O Si O O O Si Si Si O O Si O O Si O Si O O Si Si O O Si O Si Si O Si Si O O O O O O O O O O O Si O O Si Si Hf O O Hf O Hf Hf O O O O O O Hf O Hf O O O O O Hf Hf O Hf Hf O O Hf Hf O O Hf Hf Hf O O Hf O Hf O O O O O O Hf Hf O O O Hf O Hf O O O O O O O O O O O O Hf O O O Hf Hf O Pb Pb O O O O O Pb V O Pb Pb O O Pb O V O", "tags": "1110001100010010101011111100111101111010010011000101000010111001101101012222221122122222112122221221112112112121112222121212112111211111211211211111111111111111111", "positions_angstrom": [[7.055, 2.655, 10.565], [3.674, 5.694, 9.983], [0.622, 6.058, 10.864], [10.055, 2.446, 9.114], [4.059, 4.326, 6.164], [10.076, 6.903, 7.956], [3.512, 6.219, 11.491], [7.944, 1.316, 12.598], [9.13, 8.247, 6.077], [6.52, 6.773, 7.919], [8.006, 0.011, 6.009], [4.301, 8.969, 10.775], [5.602, 4.932, 6.098], [1.937, 6.441, 5.856], [1.202, 7.245, 9.896], [5.473, 0.71, 6.746], [6.426, 5.425, 12.055], [7.048, 4.171, 8.151], [7.337, 6.736, 12.395], [9.766, 10.467, 7.862], [8.964, 0.386, 10.341], [5.533, 8.248, 10.01], [3.287, 9.714, 9.751], [2.852, 0.797, 9.548], [4.909, 3.489, 9.495], [9.888, 6.8, 11.676], [3.003, 5.303, 5.318], [2.064, 6.485, 7.481], [8.987, 0.189, 11.932], [6.89, 4.001, 12.781], [2.234, 3.49, 9.598], [4.799, 5.625, 12.373], [3.913, 1.186, 6.59], [8.467, 7.614, 11.553], [6.459, 3.839, 9.609], [2.672, 1.113, 12.913], [1.955, 5.832, 11.909], [9.46, 9.825, 6.372], [6.63, 5.213, 10.47], [7.665, 1.368, 8.204], [1.809, 9.397, 6.114], [8.054, 7.746, 9.979], [6.841, 5.403, 7.096], [6.835, 9.361, 8.123], [8.568, 9.118, 12.217], [0.788, 2.926, 10.12], [6.793, 7.977, 8.978], [0.389, 10.054, 5.588], [3.007, 0.001, 5.881], [4.124, 1.046, 12.082], [3.948, 2.685, 5.872], [3.544, 4.281, 9.198], [1.074, 7.456, 8.317], [0.328, 6.162, 5.551], [9.141, 1.09, 8.878], [9.542, 6.713, 6.429], [3.882, 1.53, 10.589], [3.537, 4.511, 7.645], [4.698, 10.022, 11.98], [5.341, 1.958, 12.688], [0.174, 4.64, 10.29], [3.166, 1.264, 8.036], [1.465, 8.93, 7.676], [0.757, 2.812, 11.81], [3.553, 7.812, 11.614], [2.218, 7.992, 5.352], [10.465, 0.409, 12.619], [6.836, 2.447, 12.167], [8.254, 5.712, 6.316], [1.391, 1.201, 10.045], [6.946, 0.243, 7.252], [1.057, 1.607, 12.859], [9.888, 8.75, 24.245], [2.884, 2.253, 22.676], [8.133, 4.657, 24.671], [8.137, 0.843, 23.156], [9.882, 2.255, 22.673], [4.635, 0.843, 23.159], [8.354, 5.114, 19.417], [2.576, 3.866, 19.73], [2.885, 7.501, 22.659], [1.136, 9.895, 24.677], [6.435, 1.216, 18.841], [8.139, 9.899, 24.677], [9.886, 4.974, 22.857], [6.387, 8.752, 24.249], [6.385, 10.228, 22.867], [1.138, 6.089, 23.139], [2.472, 4.26, 14.963], [7.845, 3.484, 20.429], [4.633, 9.898, 24.682], [1.206, 8.821, 20.668], [9.891, 7.501, 22.657], [2.887, 3.506, 24.257], [6.386, 3.51, 24.252], [8.134, 2.213, 24.628], [4.47, 5.028, 19.264], [9.884, 3.507, 24.255], [9.888, 10.228, 22.861], [8.152, 6.365, 21.007], [3.029, 2.118, 20.546], [1.777, 2.706, 16.07], [4.638, 2.211, 24.633], [4.556, 8.888, 20.367], [6.35, 7.622, 20.446], [1.136, 0.842, 23.155], [1.14, 5.119, 19.02], [2.878, 6.318, 18.886], [1.136, 7.453, 24.615], [9.963, 7.855, 20.486], [1.136, 4.651, 24.673], [8.052, 10.239, 19.079], [3.619, 0.993, 18.885], [4.678, 1.031, 21.146], [6.386, 4.974, 22.851], [8.139, 7.459, 24.61], [6.381, 2.254, 22.672], [2.888, 4.971, 22.859], [2.763, 7.674, 20.513], [8.137, 6.092, 23.137], [1.189, 6.271, 20.962], [4.638, 4.656, 24.673], [9.964, 6.43, 18.972], [2.886, 8.75, 24.247], [10.176, 4.044, 19.898], [5.165, 1.902, 17.35], [1.132, 2.208, 24.63], [4.691, 3.861, 17.618], [3.637, 1.884, 15.937], [8.122, 0.943, 21.001], [6.388, 7.504, 22.658], [1.137, 1.444, 20.897], [1.252, 0.708, 16.462], [3.008, 8.921, 18.383], [1.008, 3.958, 17.386], [0.733, 2.326, 14.29], [4.64, 7.458, 24.61], [6.363, 5.997, 19.139], [6.364, 2.153, 20.636], [2.886, 10.226, 22.863], [8.144, 4.47, 17.503], [4.579, 6.355, 20.986], [4.637, 6.09, 23.138], [9.763, 2.207, 20.477], [8.952, 4.784, 14.959], [8.72, 2.169, 16.503], [2.979, 10.199, 15.599], [8.564, 7.175, 16.465], [6.308, 8.893, 18.67], [9.78, 9.184, 18.905], [6.532, 2.267, 16.051], [6.415, 5.788, 15.618], [10.302, 9.144, 16.808], [8.026, 5.578, 16.101], [4.894, 3.474, 20.428], [6.678, 8.619, 16.328], [4.877, 4.083, 14.992], [9.258, 1.44, 18.73], [4.861, 10.247, 17.08], [0.601, 4.729, 13.791], [8.028, 8.811, 20.6], [4.323, 9.81, 18.765], [8.237, 10.15, 16.936]]}, "structure_after_r2SCAN": {"cell_angstrom": [10.5, 10.5, 30.0], "elements": "O O Si O Si O Si O O O O Si O Si O O Si O O O O O O Si O O O O Si O O O Si Si Si O O Si O O Si O Si O O Si Si O O Si O Si Si O Si Si O O O O O O O O O O O Si O O Si Si Hf O O Hf O Hf Hf O O O O O O Hf O Hf O O O O O Hf Hf O Hf Hf O O Hf Hf O O Hf Hf Hf O O Hf O Hf O O O O O O Hf Hf O O O Hf O Hf O O O O O O O O O O O O Hf O O O Hf Hf O Pb Pb O O O O O Pb V O Pb Pb O O Pb O V O", "tags": "1110001100010010101011111100111101111010010011000101000010111001101101012222221122122222112122221221112112112121112222121212112111211111211211211111111111111111111", "positions_angstrom": [[7.06, 2.615, 10.531], [3.659, 5.646, 10.0], [0.621, 6.018, 10.907], [10.055, 2.446, 9.114], [4.059, 4.326, 6.164], [10.076, 6.903, 7.956], [3.501, 6.168, 11.507], [7.974, 1.265, 12.561], [9.13, 8.247, 6.077], [6.52, 6.773, 7.919], [8.006, 0.011, 6.009], [4.288, 8.9, 10.737], [5.602, 4.932, 6.098], [1.937, 6.441, 5.856], [1.187, 7.188, 9.897], [5.473, 0.71, 6.746], [6.398, 5.36, 12.066], [7.048, 4.171, 8.151], [7.318, 6.67, 12.405], [9.766, 10.467, 7.862], [8.94, 0.337, 10.306], [5.503, 8.18, 9.966], [3.266, 9.668, 9.734], [2.849, 0.757, 9.535], [4.903, 3.446, 9.471], [9.867, 6.755, 11.688], [3.003, 5.303, 5.318], [2.064, 6.485, 7.481], [8.977, 0.111, 11.889], [6.881, 3.931, 12.761], [2.23, 3.452, 9.59], [4.781, 5.576, 12.391], [3.913, 1.186, 6.59], [8.442, 7.551, 11.555], [6.45, 3.812, 9.599], [2.706, 0.94, 12.832], [1.95, 5.794, 11.953], [9.46, 9.825, 6.372], [6.599, 5.171, 10.478], [7.665, 1.368, 8.204], [1.809, 9.397, 6.114], [8.039, 7.709, 9.982], [6.841, 5.403, 7.096], [6.835, 9.361, 8.123], [8.521, 9.061, 12.201], [0.792, 2.898, 10.144], [6.793, 7.977, 8.978], [0.389, 10.054, 5.588], [3.007, 0.001, 5.881], [4.163, 0.945, 12.035], [3.948, 2.685, 5.872], [3.537, 4.245, 9.196], [1.074, 7.456, 8.317], [0.328, 6.162, 5.551], [9.141, 1.09, 8.878], [9.542, 6.713, 6.429], [3.903, 1.473, 10.559], [3.537, 4.511, 7.645], [4.773, 9.945, 11.907], [5.373, 1.866, 12.645], [0.189, 4.582, 10.363], [3.166, 1.264, 8.036], [1.465, 8.93, 7.676], [0.804, 2.712, 11.842], [3.537, 7.765, 11.602], [2.218, 7.992, 5.352], [10.484, 0.256, 12.507], [6.861, 2.39, 12.129], [8.254, 5.712, 6.316], [1.388, 1.162, 10.032], [6.946, 0.243, 7.252], [1.099, 1.414, 12.787], [10.006, 7.819, 24.303], [3.002, 1.322, 22.735], [8.251, 3.726, 24.73], [8.255, -0.088, 23.215], [10.0, 1.324, 22.732], [4.753, -0.088, 23.218], [8.483, 4.192, 19.475], [2.698, 2.946, 19.758], [3.003, 6.569, 22.718], [1.254, 8.964, 24.735], [6.534, 0.313, 18.892], [8.257, 8.968, 24.736], [10.004, 4.042, 22.916], [6.505, 7.82, 24.307], [6.503, 9.296, 22.926], [1.256, 5.157, 23.198], [2.72, 3.648, 15.055], [7.971, 2.552, 20.462], [4.751, 8.967, 24.741], [1.322, 7.89, 20.718], [10.009, 6.57, 22.716], [3.005, 2.575, 24.316], [6.504, 2.578, 24.311], [8.252, 1.282, 24.687], [4.585, 4.115, 19.336], [10.002, 2.576, 24.314], [10.006, 9.296, 22.92], [8.275, 5.442, 21.064], [3.143, 1.2, 20.598], [1.91, 2.033, 16.024], [4.756, 1.28, 24.692], [4.655, 7.971, 20.411], [6.462, 6.7, 20.5], [1.254, -0.089, 23.214], [1.265, 4.231, 19.095], [3.007, 5.422, 18.958], [1.254, 6.521, 24.674], [10.069, 6.937, 20.549], [1.254, 3.72, 24.732], [8.153, 9.334, 19.138], [3.709, 0.084, 18.933], [4.794, 0.106, 21.198], [6.504, 4.043, 22.91], [8.257, 6.527, 24.669], [6.499, 1.322, 22.731], [3.006, 4.04, 22.918], [2.884, 6.75, 20.591], [8.255, 5.16, 23.196], [1.315, 5.341, 21.03], [4.756, 3.724, 24.732], [10.081, 5.525, 19.044], [3.004, 7.818, 24.306], [10.306, 3.112, 19.919], [5.296, 1.026, 17.375], [1.25, 1.277, 24.688], [4.844, 3.006, 17.664], [3.761, 1.12, 15.964], [8.233, 0.015, 21.054], [6.506, 6.573, 22.717], [1.254, 0.533, 20.956], [1.296, 0.09, 16.34], [3.146, 8.029, 18.388], [1.132, 3.205, 17.383], [0.793, 1.998, 14.279], [4.758, 6.526, 24.669], [6.487, 5.084, 19.206], [6.474, 1.232, 20.696], [3.004, 9.294, 22.922], [8.33, 3.66, 17.52], [4.698, 5.433, 21.05], [4.755, 5.159, 23.197], [9.877, 1.294, 20.534], [9.141, 4.12, 14.95], [8.891, 1.268, 16.574], [3.022, 9.473, 15.642], [8.775, 6.413, 16.553], [6.391, 8.005, 18.716], [9.878, 8.267, 18.964], [6.683, 1.376, 16.119], [6.626, 5.083, 15.715], [10.364, 8.224, 16.864], [8.237, 4.821, 16.164], [5.01, 2.552, 20.481], [6.74, 7.794, 16.359], [5.051, 3.38, 15.15], [9.385, 0.521, 18.791], [4.965, 9.4, 17.103], [0.851, 4.411, 13.989], [8.123, 7.892, 20.654], [4.438, 8.914, 18.817], [8.347, 9.275, 16.998]]}, "run_times": ["melt and quench of 2 cells with the learned potential PET-MAD, 64 runs (163 atoms): 3,244 to 5,828 s each on 4 vCPUs (AMD EPYC, Intel Xeon).", "r²SCAN relaxation, 127 runs (163 atoms): 108 to 819 s each on 16 vCPUs (AMD EPYC, Intel Xeon).", "HSE06 single point, 4 runs (163 atoms): 756 to 891 s each on 16 vCPUs (AMD EPYC)."]}